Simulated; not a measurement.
{"series": "RuO(EtCp)* → Ru(EtCp)* + O* (EtCp is ethylcyclopentadienyl, C7H9) on Ru(10-15)", "what_changes": "the layer that covers the face", "about": "These values are gathered from the members' own records, and the series may have further members that aren't given here. A pair of members is compared in the methods that have both. The methods disagree on it if two put it in opposite orders, each by more than any stated margin, and it's otherwise too close to tell if one is within that margin. Signs are counted likewise. A percentage is null where the mean size is within the margin. Agreement between methods doesn't show that they're right.", "quantities": [{"quantity": "the top above the reactants, in eV", "methods_and_checks": ["Plane-wave PAW DFT. rev-vdW-DF2 made the structures and vibrations, from starts that learned potentials proposed, and r²SCAN+rVV10, optB88-vdW and RPBE are single points on those structures. optB88-vdW is close kin to rev-vdW-DF2, so their agreement shows little. RPBE has no dispersion, so it binds large fragments too weakly, to the slab and to each other. A star marks what is adsorbed. Energies are electronic, with no zero-point energy unless they say so. PET-MAD ran with D3 dispersion. A covered cell keeps its whole layer, and no barrier to getting through that is counted. Against 15 barriers of small molecules on Ru, Rh, Ir and NiAl, derived from measurements (three are those of functionals that match molecular beams, one of them RPBE), the mean absolute error was 0.41 eV (46% of the mean size) in rev-vdW-DF2, 0.50 (55%) in r²SCAN+rVV10, 0.35 (39%) in optB88-vdW and 0.16 (18%) in RPBE. On average rev-vdW-DF2 put the 7 from the gas 0.56 eV (77%) too low, the 5 splittings on the surface 0.29 eV (31%) too low and the 3 recombinations 0.28 eV (22%) too high. In rev-vdW-DF2, 29 differences between them of over 0.2 eV (0.87 on average) were 58% off, and 86% had the right sign. So rev-vdW-DF2 missed our pass mark (0.2 eV and 25%, with differences under 50% off and 85% right in sign). RPBE met it. Trends between faces are barely tested. No measured case had a halogen, a precursor or a large ligand, or was on Mo or a silicide. That check is of clean faces. Among spectators only two values were checked, water's binding among O on Ru and CO's barrier to burning among O on Rh (with 0.44 of a layer, against the measured 0.5), and the mean absolute error was 0.18 eV (20% of the mean size) in rev-vdW-DF2, 0.33 (37%) in r²SCAN+rVV10, 0.18 (21%) in optB88-vdW and 0.27 (30%) in RPBE. These are too few for a pass."], "members": [{"member": "none", "r²SCAN+rVV10": 0.6, "optB88-vdW": 0.3, "RPBE": 0.26}, {"member": "O*, 16 in the cell, or 11.8 a nm²", "note": "Its own record lists doubts. ", "rev-vdW-DF2": 0.98, "r²SCAN+rVV10": 1.04, "optB88-vdW": 0.96, "RPBE": 1.36}]}]}